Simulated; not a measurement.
{"series": "Core levels of the products of the adsorption of the compounds MH4 on bare Ru(0001)", "what_changes": "the central atom M", "about": "These values are gathered from the members' own records, and the series may have further members that aren't given here. A pair of members is compared in the methods that have both. The methods disagree on it if two put it in opposite orders, each by more than any stated margin, and it's otherwise too close to tell if one is within that margin. Signs are counted likewise. A percentage is null where the mean size is within the margin. Agreement between methods doesn't show that they're right.", "quantities": [{"quantity": "shift of the named atom's line from the free molecule's, in eV", "methods_and_checks": ["Plane-wave PAW DFT in VASP 6.6.1, as the difference of total energies with and without a core hole, corrected on a surface for the hole's periodic images. Each functional takes the same structure, which r²SCAN+rVV10 in our DFT code relaxed, mostly from a learned potential's proposal. Each element's binding energies are tied to one measured line, so the functionals' agreement on their size shows little, and it's their changes between members that test them. The runs have a frozen core, and on our test molecules r²SCAN's 2p shifts of Al, Si, P and S were on average 6 to 7% larger than all-electron PySCF's, by up to 0.6 eV, and some metals' were off by as large a share or more. A small shift whose initial- and final-state parts nearly cancel can be off by a larger one. A member with unlike atoms of an element gives the sort that its note names. Unless the quantity names an element, that atom can be of another element from one member to the next, as the one that binds comes first. Outside metals each face has its own zero, its vacuum level, so a change of binding energy between faces includes that of their potentials, and spectra wouldn't show it as it stands. Members can differ in their site and coverage, and their own records have the known errors."], "members": [{"member": "SiH4", "note": "2p3/2 of Si in SiH, bonded to H, and to 3 Ru of the surface; counted from free SiH4's Si bonded to 4 H; its sort is unchecked against measurements", "r²SCAN": -2.88, "RPBE": -2.99, "PBEsol": -2.61}, {"member": "GeH4", "note": "3d5/2 of Ge in GeH, bonded to H, and to 3 Ru of the surface; counted from free GeH4's Ge bonded to 4 H; its sort is unchecked against measurements", "r²SCAN": -3.17, "RPBE": -3.19, "PBEsol": -2.88}], "agreement": {"margin": 0.1, "all methods": {"on_each_member's_sign": {"agree": 2, "disagree": 0}, "on_each_pair's_order": {"agree": 1, "disagree": 0}}, "RPBE against r²SCAN": {"on_each_member's_sign": {"agree": 2, "disagree": 0}, "on_each_pair's_order": {"agree": 1, "disagree": 0}, "mean_difference": -0.065, "mean_absolute_difference_as_percent_of_the_mean_size": 2.1, "mean_absolute_difference_in_changes_between_members_as_percent_of_their_mean_size": 31.0}, "PBEsol against r²SCAN": {"on_each_member's_sign": {"agree": 2, "disagree": 0}, "on_each_pair's_order": {"agree": 1, "disagree": 0}, "mean_difference": 0.28, "mean_absolute_difference_as_percent_of_the_mean_size": 9.3, "mean_absolute_difference_in_changes_between_members_as_percent_of_their_mean_size": 6.9}}}, {"quantity": "shift from the substrate's own line, of a surface atom that the species has changed, in eV", "methods_and_checks": ["Plane-wave PAW DFT in VASP 6.6.1, as the difference of total energies with and without a core hole, corrected on a surface for the hole's periodic images. Each functional takes the same structure, which r²SCAN+rVV10 in our DFT code relaxed, mostly from a learned potential's proposal. Each element's binding energies are tied to one measured line, so the functionals' agreement on their size shows little, and it's their changes between members that test them. The runs have a frozen core, and on our test molecules r²SCAN's 2p shifts of Al, Si, P and S were on average 6 to 7% larger than all-electron PySCF's, by up to 0.6 eV, and some metals' were off by as large a share or more. A small shift whose initial- and final-state parts nearly cancel can be off by a larger one. A member with unlike atoms of an element gives the sort that its note names. Unless the quantity names an element, that atom can be of another element from one member to the next, as the one that binds comes first. Outside metals each face has its own zero, its vacuum level, so a change of binding energy between faces includes that of their potentials, and spectra wouldn't show it as it stands. Members can differ in their site and coverage, and their own records have the known errors."], "members": [{"member": "SiH4", "note": "3d5/2 of surface Ru bonded to H and 9 Ru, and to Si of the species; its sort is unchecked against measurements", "r²SCAN": -0.36, "RPBE": -0.35, "PBEsol": -0.36}, {"member": "GeH4", "note": "3d5/2 of surface Ru bonded to H and 9 Ru, and to Ge of the species; its sort is unchecked against measurements", "r²SCAN": -0.33, "RPBE": -0.33, "PBEsol": -0.33}], "agreement": {"margin": 0.1, "all methods": {"on_each_member's_sign": {"agree": 2, "disagree": 0}, "on_each_pair's_order": {"agree": 0, "disagree": 0, "too_close_to_tell": 1}}, "RPBE against r²SCAN": {"on_each_member's_sign": {"agree": 2, "disagree": 0}, "on_each_pair's_order": {"agree": 0, "disagree": 0, "too_close_to_tell": 1}, "mean_difference": 0.005, "mean_absolute_difference_as_percent_of_the_mean_size": 1.4, "mean_absolute_difference_in_changes_between_members_as_percent_of_their_mean_size": null}, "PBEsol against r²SCAN": {"on_each_member's_sign": {"agree": 2, "disagree": 0}, "on_each_pair's_order": {"agree": 0, "disagree": 0, "too_close_to_tell": 1}, "mean_difference": 0.0, "mean_absolute_difference_as_percent_of_the_mean_size": 0.0, "mean_absolute_difference_in_changes_between_members_as_percent_of_their_mean_size": null}}}]}